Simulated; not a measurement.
{"material": "amorphous Si₂₉B₂₇Al₂₅Ge₁₉ oxide", "family": "silicate glasses and oxynitrides", "design": {"base": "B", "second": "Al", "second_percent": 25, "third": "Ge", "third_percent": 19, "fourth": "Si", "fourth_percent": 29, "nitrogen": 0}, "nominal_atomic_percent": {"Al": 9.12, "B": 9.85, "Ge": 6.93, "O": 63.5, "Si": 10.58}, "method": "One cell of this glass, which learned potentials quenched from the melt and DFT then relaxed. One cell's values scatter about the glass's. Springs kept the hot anions from pairing. So fast a quench leaves more disorder than a real glass has, and the composition may really crystallise or unmix. VASP then calculated the cells in r²SCAN+rVV10 at one k-point, without spin. A cell counts as relaxed if no force is over 0.15 eV/Å. A learned potential proposes how the ions follow a strain or a field, and directions in which it slides are pinned. That can leave one cell's modulus a fifth too high. The moduli are Voigt's averages, an upper bound. Neighbours are counted within 1.32 times the cation's usual distance to its three nearest anions, and their means are over the cations. The mean bond length averages each kind of bond's median. The formation energy is from the elements' crystals and molecules, whose runs had their own cutoff and k-meshes, with no correction. The electrons' responses are plain r²SCAN's. The spectrum is of independent electrons on a finer mesh, with the empty bands raised by HSE06's shift. Tauc's line is fitted where α is 30,000 to 200,000 per cm, and no gap is given where it ends well below the cells' lowest transitions. The index is at 633 nm, from ε∞ in a finite field, with that spectrum's dispersion.", "check_against_measurements": {"summary": "Against measurements on dense films and bulk glasses of oxides and oxynitrides, this method's mean error, and its root-mean-square error in a change, were: density 1% low and 5% (45 cases); Young's modulus 18% low and 21% (29 cases); index 1% high and 3% (34 cases); dielectric constant κ 3% low and 37% (76 cases); Tauc gap 13% low and 23% (31 cases, and 1 with no value). Over amorphous materials of all sorts, they were 1% high and 2% for 50 bond lengths, and 1% high and 13% for 53 coordination numbers. No formation energy or thermal conductivity was compared.", "properties": {"density": {"bar": "met", "least_change_taken_as_resolved": "12%"}, "Young's modulus": {"bar": "missed, with an error in a change of 21% (23% among films), against a bar of 11% and 64% for predicting no change", "least_change_taken_as_resolved": "26%"}, "refractive index": {"bar": "missed, with an error in a change of 4.1% among films, against a bar of 3.5% and 19% for predicting no change", "least_change_taken_as_resolved": "7%"}, "dielectric constant κ": {"bar": "missed, with an error in a change of 37% (45% among films), against a bar of 15% and 90% for predicting no change", "least_change_taken_as_resolved": "57%"}, "Tauc gap": {"bar": "missed, with an error in a change of 23%, against a bar of 9% and 39% for predicting no change", "least_change_taken_as_resolved": "26%"}, "mean bond length": {"bar": "missed, with an error in a change of 2.7% among films, against a bar of 2% and 22% for predicting no change", "least_change_taken_as_resolved": "4%"}, "mean coordination number": {"bar": "missed, with an error in a change of 13% (15% among films), against a bar of 10% and 69% for predicting no change", "least_change_taken_as_resolved": "17%"}}}, "atoms_in_the_cell": {"Al": 9, "B": 9, "Ge": 7, "O": 63, "Si": 11}, "density_g_per_cm3": 2.726, "youngs_modulus_gpa": 64.265, "mean_coordination": 3.75, "mean_bond_length_angstrom": 1.622, "formation_energy_ev_per_atom": -2.639, "static_dielectric_constant": 5.234, "refractive_index": 1.558, "tauc_gap_ev": 5.402, "bulk_modulus_gpa": 53.53, "shear_modulus_gpa": 24.719, "electronic_dielectric_constant": 2.394, "hse06_gap_between_levels_at_gamma_ev": 5.19, "failures": [], "structure_from_the_learned_potential": {"cubic_cell_side_angstrom": 10.961, "positions_angstrom": {"Al": [[10.824, 6.097, 6.209], [6.534, 1.31, 9.498], [6.476, 6.749, 9.811], [7.618, 6.906, 6.729], [9.016, 5.248, 4.453], [5.579, 0.558, 0.932], [10.207, 3.576, 1.057], [9.538, 8.88, 0.808], [6.896, 3.245, 1.458]], "B": [[3.465, 4.673, 7.018], [1.049, 10.56, 0.925], [2.815, 8.967, 4.923], [2.229, 6.789, 7.132], [2.998, 0.914, 2.083], [9.46, 10.11, 4.326], [9.525, 9.534, 6.602], [7.251, 3.0, 4.304], [5.38, 5.581, 5.596]], "Ge": [[8.336, 6.05, 1.51], [5.532, 1.619, 6.303], [2.748, 6.266, 1.539], [9.661, 1.633, 9.718], [1.017, 10.685, 3.784], [4.857, 7.418, 3.596], [0.049, 4.172, 8.959]], "O": [[5.636, 4.354, 1.11], [3.013, 7.7, 7.761], [9.803, 8.553, 7.524], [3.779, 8.026, 4.838], [6.517, 2.75, 5.448], [7.12, 8.449, 6.158], [3.995, 7.351, 2.058], [8.42, 3.678, 4.491], [9.023, 9.016, 10.127], [2.664, 1.274, 8.76], [3.867, 0.587, 1.178], [6.429, 10.805, 2.196], [1.565, 3.481, 9.37], [8.191, 0.886, 9.42], [5.75, 1.786, 8.023], [10.607, 7.099, 9.49], [5.469, 5.352, 9.641], [7.296, 6.692, 0.373], [3.586, 3.458, 7.602], [4.108, 3.104, 10.135], [6.501, 1.968, 0.278], [1.67, 0.236, 2.098], [8.521, 4.235, 1.216], [6.718, 9.889, 8.249], [6.04, 10.935, 5.896], [10.944, 0.845, 8.839], [1.474, 7.016, 0.553], [10.786, 5.137, 7.619], [8.39, 6.238, 3.184], [6.833, 2.651, 3.062], [7.949, 7.043, 8.578], [10.837, 4.868, 10.756], [4.186, 5.009, 5.924], [1.594, 0.037, 10.758], [1.574, 9.859, 8.376], [5.509, 5.951, 4.252], [8.618, 10.527, 6.776], [2.689, 9.714, 6.051], [9.568, 3.232, 8.984], [5.494, 8.163, 9.819], [1.46, 0.997, 4.856], [9.895, 6.999, 1.032], [10.284, 10.745, 3.432], [9.076, 6.323, 5.891], [3.201, 1.791, 3.081], [0.095, 9.667, 1.108], [8.127, 10.117, 4.159], [4.158, 9.928, 8.294], [5.62, 10.85, 10.242], [10.88, 5.194, 4.61], [1.968, 3.515, 4.581], [10.133, 9.465, 5.367], [0.215, 3.771, 2.457], [2.472, 5.48, 7.468], [1.969, 9.23, 3.857], [3.292, 5.168, 0.343], [1.227, 7.142, 6.299], [10.157, 1.99, 0.4], [8.287, 8.944, 1.913], [6.357, 5.772, 6.493], [2.019, 5.618, 2.989], [3.887, 1.767, 5.626], [6.153, 8.51, 3.383]], "Si": [[7.208, 9.61, 2.882], [2.694, 2.053, 4.608], [5.457, 9.603, 9.188], [0.085, 6.506, 10.924], [2.872, 9.293, 7.602], [1.057, 4.478, 3.627], [4.699, 4.515, 10.782], [3.013, 2.839, 8.974], [9.307, 7.985, 8.963], [1.448, 0.287, 9.173], [7.071, 9.962, 6.675]]}}, "structure_relaxed_by_dft": {"cubic_cell_side_angstrom": 10.966, "positions_angstrom": {"Al": [[10.824, 6.104, 6.212], [6.54, 1.304, 9.504], [6.487, 6.749, 9.805], [7.618, 6.909, 6.732], [9.026, 5.263, 4.459], [5.575, 0.565, 0.929], [10.215, 3.582, 1.055], [9.545, 8.888, 0.819], [6.908, 3.246, 1.452]], "B": [[3.468, 4.657, 7.006], [1.044, 10.563, 0.929], [2.822, 8.953, 4.929], [2.227, 6.789, 7.138], [2.996, 0.926, 2.084], [9.461, 10.119, 4.323], [9.536, 9.543, 6.602], [7.256, 3.009, 4.31], [5.385, 5.565, 5.587]], "Ge": [[8.341, 6.055, 1.505], [5.526, 1.62, 6.311], [2.752, 6.264, 1.539], [9.665, 1.637, 9.724], [1.021, 10.688, 3.788], [4.866, 7.409, 3.596], [0.05, 4.182, 8.968]], "O": [[5.647, 4.355, 1.104], [3.003, 7.701, 7.782], [9.806, 8.568, 7.535], [3.779, 7.998, 4.838], [6.508, 2.754, 5.452], [7.117, 8.454, 6.175], [4.015, 7.342, 2.05], [8.419, 3.698, 4.512], [9.029, 9.021, 10.141], [2.663, 1.272, 8.769], [3.864, 0.612, 1.167], [6.407, 10.802, 2.2], [1.57, 3.487, 9.376], [8.197, 0.881, 9.423], [5.756, 1.787, 8.03], [10.613, 7.106, 9.496], [5.47, 5.356, 9.64], [7.304, 6.696, 0.361], [3.588, 3.447, 7.607], [4.112, 3.104, 10.143], [6.508, 1.968, 0.275], [1.672, 0.236, 2.104], [8.526, 4.236, 1.209], [6.719, 9.914, 8.252], [6.039, 10.944, 5.896], [10.948, 0.86, 8.832], [1.48, 7.023, 0.556], [10.79, 5.147, 7.623], [8.404, 6.243, 3.181], [6.857, 2.659, 3.059], [7.954, 7.048, 8.58], [10.848, 4.875, 10.767], [4.199, 4.976, 5.911], [1.577, 0.04, 10.762], [1.569, 9.864, 8.38], [5.521, 5.933, 4.237], [8.621, 10.534, 6.768], [2.719, 9.708, 6.058], [9.566, 3.249, 9.009], [5.512, 8.165, 9.815], [1.465, 0.993, 4.867], [9.9, 7.006, 1.033], [10.29, 10.764, 3.439], [9.077, 6.333, 5.897], [3.198, 1.797, 3.089], [0.099, 9.66, 1.127], [8.124, 10.122, 4.158], [4.157, 9.933, 8.312], [5.629, 10.853, 10.253], [10.881, 5.207, 4.614], [1.957, 3.52, 4.589], [10.136, 9.466, 5.363], [0.215, 3.79, 2.454], [2.483, 5.476, 7.45], [1.971, 9.227, 3.864], [3.291, 5.159, 0.343], [1.221, 7.148, 6.303], [10.171, 1.991, 0.403], [8.288, 8.952, 1.916], [6.354, 5.779, 6.492], [2.027, 5.626, 2.998], [3.884, 1.772, 5.636], [6.158, 8.506, 3.395]], "Si": [[7.205, 9.615, 2.883], [2.69, 2.061, 4.618], [5.462, 9.61, 9.194], [0.09, 6.515, 10.93], [2.873, 9.296, 7.615], [1.053, 4.489, 3.634], [4.703, 4.516, 10.783], [3.016, 2.834, 8.982], [9.311, 7.995, 8.97], [1.442, 0.289, 9.175], [7.073, 9.974, 6.677]]}}, "run_times": ["melt and quench on the learned potential PET-MAD-S 1.6 (with VASP's single points, to correct its pressure), 6 runs (99 to 104 atoms): 5,279 to 10,149 s each on 4 vCPUs (AMD EPYC, Intel Xeon).", "r²SCAN+rVV10 relaxation in VASP, 5 runs (99 to 101 atoms): 546 to 23,187 s each on 16 vCPUs (AMD EPYC).", "r²SCAN response to a field in VASP, 3 runs (99 to 101 atoms): 767 to 1,863 s each on 16 vCPUs (AMD EPYC, Intel Xeon).", "r²SCAN response to a field in VASP (again, by damped steps, as the Born charges had missed their sum rule) (99 atoms): 2,318 s on 16 vCPUs (AMD EPYC).", "r²SCAN+rVV10 force constants in VASP, 3 runs (99 to 101 atoms): 809 to 1,141 s each on 16 vCPUs (AMD EPYC).", "r²SCAN+rVV10 elastic constants in VASP, 4 runs (99 to 101 atoms): 1,269 to 2,260 s each on 16 vCPUs (AMD EPYC, Intel Xeon).", "HSE06 levels in VASP, 3 runs (99 to 101 atoms): 112 to 203 s each on 16 vCPUs (AMD EPYC).", "r²SCAN optical spectrum in VASP, 3 runs (99 to 101 atoms): 534 to 827 s each on 16 vCPUs (AMD EPYC).", "r²SCAN+rVV10 relaxation in VASP, with no result as it passed its time limit: 39,604 s on 16 vCPUs (AMD EPYC)."]}